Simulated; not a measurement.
{"formula": "Yb3Ni6Si2", "space_group": "Im-3m", "property": "magnetic ground state among collinear orders", "method": {"name": "r²SCAN", "program": "dft", "known_error": "On compounds of Ce, Yb and the actinides in our tests, it told rightly whether a magnet has a net moment or is an antiferromagnet in 29 of 41, and gave moments to 30 of 43 that have no magnetic order. Its competing phases and elements may have used any of our builds. Put on one zero, their energies agreed within 0.13 meV per atom in nine of ten, but about one magnetic run in fifty ended in another state."}, "notes": ["The moments are spins alone, and a site's is that within a sphere whose radius is about 0.4 of its atom's shortest bond.", "The values with spin–orbit coupling rest on a further run, with no atom moved and the spins started along c. All the others leave it out.", "r²SCAN binds trivalent Yb too weakly, by about 0.6 eV for each Yb atom beyond its usual error, and divalent YbCl₂ by 0.4, in our tests against measurement. It also puts Yb's filled 4f levels too high, which narrows the gap of a compound of divalent Yb or closes it."], "caution": "Some of these results are doubtful; see the notes after them.", "structure": {"cell": {"a": 8.67}, "sites": [["Yb", "12e", 0.2879, 0, 0], ["Ni", "24h", 0, 0.3282, 0.3282], ["Si", "8c", 0.25, 0.25, 0.25]], "relaxed_in": "r²SCAN", "starting_structure": "a calculated one from the Materials Project"}, "values": {"magnetic_order": "antiferromagnetic", "kind_of_order_is_decided_in_this_method": false, "net_moment_μB_per_formula_unit": 0.0, "site_moments_μB": {"Yb": [0.38, -0.38], "Ni": [0.03, -0.03]}, "with_spin_orbit": {"sizes_of_spin_moments_μB": {"Yb": 0.21}}, "without_it_on_the_same_k_points": {"sizes_of_spin_moments_μB": {"Yb": 0.36}}, "list_of_orders": [{"order": "the ground state's order (spins opposed in none of the Yb–Yb pairs at 3.53 Å, all at 5.06 Å and all at 6.17 Å)", "energy_meV_per_magnetic_atom": -8.7}, {"order": "spins opposed in half of the Yb–Yb pairs at 3.53 Å, half at 5.06 Å and all at 6.17 Å", "energy_meV_per_magnetic_atom": -4.6}, {"order": "spins opposed in 2/3 of the Yb–Yb pairs at 3.53 Å, 2/3 at 5.06 Å and 1/3 at 6.17 Å", "energy_meV_per_magnetic_atom": -4.5}, {"order": "spins opposed in half of the Yb–Yb pairs at 3.53 Å, half at 5.06 Å and none at 6.17 Å", "energy_meV_per_magnetic_atom": -4.5}, {"order": "parallel spins", "energy_meV_per_magnetic_atom": 0}]}, "ground_state": {"method": "r²SCAN", "program": "dft", "energy_above_hull_meV_per_atom": 0}, "notes_on_the_results": {"notes": ["By their coarse meshes of k-points, the list's energies can be several meV off.", "The magnetic order is undecided, since the lowest states are too close to rank with confidence. One of them has a net moment of 0.4 μB per formula unit, and the values are for another. Spins are parallel out to 4.99 Å, and opposed in all of the Yb–Yb pairs at 5.06 Å and in all at 6.17 Å. DFT often gives a metal weak moments that the real one lacks, so this one's may not be real.", "This is the lowest state found from ten collinear starts. The list's distances and energies, per Yb, are from rougher runs with fewer k-points, on the structure relaxed from parallel spins. With the full k-points, and relaxed only where that promised a gain, this state lies 9.6 meV per Yb below parallel spins. Relaxing this order promised next to no gain, so its structure is the one to which the parallel start relaxed. The list leaves out further states, from −4.1 up.", "Spin–orbit coupling takes the ground state's density of states at the Fermi level from 1.13 to 1.86 per eV per atom. So large a change may come from a sharp peak, and is then unreliable."]}}